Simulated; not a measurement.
{"formula": "Ti4Cr2In3C3", "space_group": "C2/c", "property": "magnetic ground state among collinear orders", "method": {"name": "r²SCAN", "program": "dft", "known_error": "On metals of V to Ni other than oxides and halides in our tests, it told rightly whether a magnet has a net moment or is an antiferromagnet in 82 of 96, made strong magnets' net moments 14% too large on average, and gave moments to 13 of 22 that have no magnetic order. Its competing phases and elements may have used any of our builds. Put on one zero, their energies agreed within 0.13 meV per atom in nine of ten, but about one magnetic run in fifty ended in another state."}, "notes": ["The moments are spins alone, and a site's is that within a sphere whose radius is about 0.4 of its atom's shortest bond.", "A label such as Ti1 counts that element's sites, in the structure's order.", "r²SCAN puts the magnetic metals Cr, Fe and Co too low in energy beside many of their compounds, so one that has been made can seem unstable, most of all where that element is among its competing phases.", "Plain r²SCAN's moments in the antiferromagnetic metals that we tested were about right where the measured ones are large, but 1 to 2 μB too high where those are about 2 μB or less. Plain r²SCAN also gives moments, small or large, to many metals that have no magnetic order."], "caution": "Some of these results are doubtful; see the notes after them.", "values": {"magnetic_order": "antiferromagnetic", "kind_of_order_is_decided_in_this_method": true, "net_moment_μB_per_formula_unit": 0.0, "site_moments_μB": {"Ti1": [0.05, -0.05], "Cr": [2.09, -2.09], "In1": [0.03, -0.03], "In2": [0.04, -0.04], "C2": [0.08, -0.08]}, "list_of_orders": [{"order": "the ground state's order (spins opposed in none of the Cr–Cr pairs at 2.69 Å, all at 4.23 Å and none at 4.82 Å)", "energy_meV_per_magnetic_atom": -30}, {"order": "spins opposed in all of the Cr–Cr pairs at 2.69 Å, all at 4.23 Å and none at 4.82 Å", "energy_meV_per_magnetic_atom": -28}, {"order": "spins opposed in none of the Cr–Cr pairs at 2.69 Å, all at 4.23 Å and all at 4.82 Å", "energy_meV_per_magnetic_atom": -14.6}, {"order": "spins opposed in all of the Cr–Cr pairs at 2.69 Å, all at 4.23 Å and all at 4.82 Å", "energy_meV_per_magnetic_atom": -6.5}, {"order": "parallel spins", "energy_meV_per_magnetic_atom": 0}]}, "structure": {"cell": {"a": 9.261, "b": 5.353, "c": 14.278, "beta": 102.67}, "sites": [["Ti", "8f", 0.1099, 0.084, 0.08], ["Ti", "8f", 0.2238, 0.0828, 0.42], ["Cr", "8f", 0.0589, 0.4142, 0.9227], ["In", "4e", 0, 0.9092, 0.25], ["In", "8f", 0.1624, 0.4209, 0.2498], ["C", "4c", 0.25, 0.25, 0], ["C", "8f", 0.0829, 0.2515, 0.4996]], "relaxed_in": "r²SCAN", "starting_structure": "a calculated one from the Open Quantum Materials Database"}, "ground_state": {"method": "r²SCAN", "program": "dft", "energy_above_hull_meV_per_atom": 97}, "notes_on_the_results": {"notes": ["By their coarse meshes of k-points, the list's energies can be several meV off.", "Spins are parallel out to 2.82 Å, and opposed in all of the Cr–Cr pairs at 4.13 Å and in none at 4.81 Å. The spins form (100) layers 1.1 to 3.5 Å apart, two up and two down.", "This is the lowest state found from 18 collinear starts. The list's distances and energies, per Cr, are from rougher runs with fewer k-points, on the structure relaxed from parallel spins. With the two compared states relaxed and with the full k-points, this state lies 51 meV per Cr below parallel spins. The list leaves out further states, from +4.6 up."]}}